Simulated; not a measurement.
{"formula": "Ti8MnCu3", "space_group": "P4/mmm", "property": "magnetic ordering temperature, exchange couplings and magnons", "method": {"name": "r²SCAN linear response, with a classical Monte Carlo", "program": "The DFT code and UppASD 6.0.2"}, "notes": ["These values belong to the calculated collinear order, which may well not be the real one, and another order would have others.", "The spins are turned slightly, with all the electrons free to relax, and the energy is mapped on E = −Σ J e·e over pairs of unit vectors, so a positive J favours parallel spins.", "The Curie–Weiss temperature is much rougher than an ordering temperature, and can have the wrong sign where couplings compete.", "A coupling's neighbours are the number of such pairs that an atom of its first site has, on average.", "An element's sites are numbered as they come in the structure.", "The remaining notes are on the crystal's structure and ground state.", "r²SCAN can give a metal moments that are too large, or that the real one lacks, and can choose the wrong order."], "caution": "Some of these results are doubtful; see the notes after them.", "structure": {"cell": {"a": 2.909, "c": 21.93}, "sites": [["Ti", "2g", 0, 0, 0.1761], ["Ti", "2g", 0, 0, 0.3341], ["Ti", "2h", 0.5, 0.5, 0.0858], ["Ti", "2h", 0.5, 0.5, 0.4209], ["Mn", "1a", 0, 0, 0], ["Cu", "1b", 0, 0, 0.5], ["Cu", "2h", 0.5, 0.5, 0.2552]], "relaxed_in": "r²SCAN", "starting_structure": "a calculated one, made by putting other elements into a structure from the Materials Project or the Crystallography Open Database and relaxing it with the learned potential PET-OMat"}, "values": {"curie_temperature_K": 445, "mean_field_temperature_K": 653, "curie_weiss_temperature_K": 653, "model_keeps_the_order": true, "magnon_bandwidth_meV": 178, "mean_spins_with_what_they_induce_μB": {"Mn": 3.02}, "chief_couplings": [{"pair": "Mn–Mn", "distance_Å": 2.91, "neighbours": 4, "J_meV": 22.9}, {"pair": "Mn–Mn", "distance_Å": 4.11, "neighbours": 4, "J_meV": 1.5}, {"pair": "Mn–Mn", "distance_Å": 5.82, "neighbours": 4, "J_meV": 6.5}, {"pair": "Mn–Mn", "distance_Å": 6.5, "neighbours": 8, "J_meV": 4.7}, {"pair": "Mn–Mn", "distance_Å": 8.23, "neighbours": 4, "J_meV": 3.0}, {"pair": "Mn–Mn", "distance_Å": 9.2, "neighbours": 8, "J_meV": -0.9}]}, "ground_state": {"method": "r²SCAN", "program": "dft", "energy_above_hull_meV_per_atom": 20, "magnetic_order": "ferrimagnetic", "kind_of_order_is_decided_in_this_method": false}, "notes_on_the_results": {"notes": ["In this calculation it is a metal. The moments on Ti1 (0.36 μB) and Ti3 (0.52 μB) count as induced, and not as spins. Induced moments are by Hirshfeld's partitioning.", "All of one atom's couplings add up to: Mn +169 meV. The model fades them out between 12 and 24 Å, and each sum is of the faded ones, though the chief couplings are given whole.", "In the model this order is stable against every small turn, so no spiral, canting or other order lies lower.", "In one direction its order has next to no stiffness, since its layers or chains are hardly coupled or since couplings cancel, and a lone layer or chain of such spins never quite orders. So the Monte Carlo's figure is only an estimate: the temperature at which the order spreads across the finite sample that was simulated, or across one of its layers. Whether and where the real crystal orders would depend on its anisotropy and on quantum fluctuations, which are left out. In at least one direction its spins are joined only by pairs over 18 Å apart, whose couplings the model mostly or wholly fades out, so the metal's own may be stronger.", "The magnons are from linear spin-wave theory without anisotropy, and the stiffness D of ħω = Dq² is 160 meV Å², the geometric mean of three principal values that run from 9.2 to 670. That is an exchange stiffness A of 1.0 pJ/m. But the long waves depend too much on distant couplings for that to be given as a value. The higher magnons would be broadened by the electrons' spin flips.", "The response is on a k-mesh of 867 points, with a smearing of 0.1 eV.", "A metal's distant couplings converge slowly. In our test on 142 metals of up to 16 atoms, by the force theorem, a k-mesh 1.5 times as fine, with the couplings faded out by 36 Å, changed the mean-field temperature by a median 1%. It changed those stiffnesses and magnon speeds that we would give as values by a median 3%, and one in ten by over 14%, and it reversed the order's stability against small turns in 9 of the metals.", "The remaining notes are on the crystal's structure and ground state.", "The magnetic order is undecided, since the lowest states are too close to rank with confidence."]}, "run_times": {"this_property": ["r²SCAN single point (12 atoms, 98 k-points, spin-polarised, light settings): 18 s on 4 vCPUs (AMD EPYC).", "r²SCAN single point with exchange couplings (12 atoms, 867 k-points, spin-polarised): 25 min on 16 vCPUs (Intel Xeon).", "UppASD, classical Heisenberg Monte Carlo temperature scan with the model's ground state and spin waves (1 spin and 147 couplings per cell, supercells of some thousands of spins): 4.3 min on 2 vCPUs (AMD EPYC).", "Together these used 6.9 vCPU-hours."]}}